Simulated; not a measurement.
{"formula": "SrZrO3", "space_group": "Pnma", "property": "relaxed structure and ground state", "method": {"name": "rev-vdW-DF2", "program": "VASP 6.6.1", "in_general": "The crystal is relaxed with density functional theory in VASP, a plane-wave PAW code, using rev-vdW-DF2, a nonlocal van der Waals functional, with spin. DFT starts from a learned potential's guess (PET-MAD or PET-OMat) where that lies near the starting structure, and from the starting structure too where the guess goes far. A few collinear magnetic orders are tried wherever a moment survives, and the relaxation keeps the starting symmetry unless such an order lowers it. All this is at 0 K, for perfectly ordered crystals, without zero-point energy, spin–orbit coupling or a Hubbard U. VASP gives the energies, forces and stresses, and our own optimiser moves the atoms and the cell, with the stress corrected for the finite cutoff."}, "structure": {"cell": {"a": 5.845, "b": 8.212, "c": 5.794}, "sites": [["Sr", "4c", 0.032, 0.25, 0.493], ["Zr", "4a", 0, 0, 0], ["O", "4c", 0.4805, 0.25, 0.5763], ["O", "8d", 0.2134, 0.5402, 0.7132]], "relaxed_in": "rev-vdW-DF2", "starting_structure": "a measured one from the Crystallography Open Database", "before_relaxation": {"space_group": "Pnma", "cell": {"a": 5.811, "b": 8.196, "c": 5.791}, "sites": [["Sr", "4c", 0.0242, 0.25, 0.496], ["Zr", "4a", 0, 0, 0], ["O", "4c", 0.488, 0.25, 0.589], ["O", "8d", 0.208, 0.525, 0.7197]]}}, "values": {"volume_Å3_per_atom": 13.91, "density_g_per_cm3": 5.42, "formation_energy_eV_per_atom": -3.508, "band_gap_eV": 3.77, "least_direct_gap_eV": 3.8, "magnetic_order": "none"}, "measured": ["Measured at an unlisted temperature: a = 5.811 Å, b = 8.196 Å and c = 5.791 Å (Cavalcante et al., Solid State Sciences 9, 1020, 2007; COD 1528398). The relaxed volume is 0.8% larger. In the measured cell, the relaxed fractional coordinates put every atom within 0.14 Å of its measured place."], "notes_on_the_results": {"notes": ["Relaxed SrZrO₃: space group Pnma, 20 atoms in the primitive cell, 13.91 Å³ per atom, 5.42 g/cm³", "Neighbours: Sr has 10 O (8 at 2.51 to 2.90 and 2 at 3.26 to 3.31 Å) [2 more O at 3.47 Å]. Zr has 6 O (4 at 2.10 and 2 at 2.11 Å) [ZrO₆ octahedron]. O1 has 2 Zr at 2.10 Å (155° apart) and 4 Sr (2 at 2.51 to 2.67 and 2 at 3.26 to 3.31 Å). O2 has 2 Zr at 2.10 and 2.11 Å (155° apart) and 3 Sr (1 at 2.54, 1 at 2.79 and 1 at 2.90 Å). The shortest Sr–Zr distance is 3.42 Å.", "Formation energy: −3.508 eV per atom, from fcc Sr (space group Fm-3m), hcp Zr (space group P6_3/mmc) and O₂ molecules.", "Magnetism: no moments survive from a start with parallel spins.", "Band gap (rev-vdW-DF2): 3.77 eV, indirect, from a point near k = (0, 0, 0.13) to Γ. At their nearest, the two edges' k-points lie 0.14 Å⁻¹ apart. The least direct gap is 3.80 eV, at Γ. Here k is in the reciprocal axes of the conventional cell."]}, "run_times": {"this_calculation": ["VASP, rev-vdW-DF2 single point, 2 runs (20 atoms): 2.2 min (24 k-points, spin-polarised, light settings) and 3.3 min (72 k-points) on 32 vCPUs (AMD EPYC).", "The learned potential PET-OMat, finite-difference Hessian to precondition DFT's relaxation (20 atoms): 13 s on 4 vCPUs (AMD EPYC).", "VASP, rev-vdW-DF2 relaxation (20 atoms, 24 k-points, 3 steps): 3.8 min on 32 vCPUs (AMD EPYC).", "VASP, rev-vdW-DF2 single point with band energies (20 atoms, 36 k-points, bands at 116 k-points): 5.2 min on 32 vCPUs (AMD EPYC).", "Together these used 7.8 vCPU-hours."]}}